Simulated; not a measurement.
{"formula": "Zr5AlPb2", "space_group": "I4/mcm", "property": "vacancy", "of": {"defect": "Al vacancy", "charge": 0}, "method": {"name": "r²SCAN supercell, relaxed in a fixed cell", "program": "dft", "known_error": "In 25 pure metals the vacancy's energy was 0.3 eV from the measured one on average and up to 1.1 eV off; no alloy or metallic compound was checked, and of magnetic compounds only two oxides, whose O vacancies were 0.3 and 0.9 eV too high."}, "notes": ["It is in a ferromagnetic supercell of 48 atoms that repeats every 11.3 Å.", "In the compound the chemical potential of Al is at most its element's, and wherever it is lower, the vacancy costs less by as much.", "The values leave out spin–orbit coupling."], "caution": "The crystal's structure or ground state is in some doubt; see the notes after the results.", "values": {"formation_energy_with_its_atom_put_in_its_element_eV": 3.69, "the_same_with_no_atom_moved_eV": 3.74, "element_as": "fcc Al (space group Fm-3m)", "change_of_net_moment_muB": 3.5}, "structure": {"cell": {"a": 11.329, "c": 5.573}, "sites": [["Zr", "4b", 0, 0.5, 0.25], ["Zr", "16k", 0.0756, 0.2122, 0], ["Al", "4a", 0, 0, 0.25], ["Pb", "8h", 0.1645, 0.6645, 0]], "relaxed_in": "r²SCAN", "starting_structure": "a calculated one from the Materials Cloud three-dimensional crystals database, as copied in the data set Massive Atomic Diversity"}, "ground_state": {"method": "r²SCAN", "program": "dft", "energy_above_hull_meV_per_atom": 0, "magnetic_order": "ferromagnetic", "kind_of_order_is_decided_in_this_method": false}, "notes_on_the_results": {"notes": ["Relaxing moves the nearest atoms: 2 Al by under 0.01 Å; 8 Zr by 0.03 Å inwards.", "A learned potential (PET-OMat) gave DFT its first guess, and found no other low minimum by pushing the atoms around this vacancy.", "The remaining notes are on the crystal's structure and ground state.", "The magnetic order is undecided, since the lowest states are too close to rank with confidence. DFT often gives a metal weak moments that the real one lacks, so this one's may not be real."]}, "run_times": {"this_property": ["The learned potential PET-OMat, relaxations of a supercell with a vacancy (47 atoms, 1 defect position): 23 s on 16 vCPUs (AMD EPYC).", "r²SCAN relaxation in a fixed cell, 2 runs (16 k-points, spin-polarised): 74 s (48 atoms, 4 steps) and 87 s (47 atoms, 5 steps) on 16 vCPUs (AMD EPYC).", "r²SCAN single point, 3 runs (spin-polarised): from 29 s (16 atoms, 375 k-points) to 4.3 min (47 atoms, 5×5×5 k-mesh) on 16 vCPUs (AMD EPYC), summing to 5.8 min.", "r²SCAN single point (16 atoms, 48 k-points, spin-polarised): 30 s on 4 vCPUs (AMD EPYC).", "Together these used 2.4 vCPU-hours.", "Its runs, timed or not, include those on the perfect crystal, but not any shared ones behind its element's energy."]}}